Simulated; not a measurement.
{"material": "amorphous B₀.₈Ta₀.₂O₁.₇ on GaN", "family": "amorphous insulators on GaN and silicon carbide", "design": {"channel": "GaN", "host": "B", "guest": "Ta", "share": 0.2, "nitrogen": 0}, "what": "one periodic stack of amorphous B₀.₈Ta₀.₂O₁.₇ and GaN(0001), with two interfaces", "formula": "Ga120Ta9B37H18N120O87", "method": "Quenched from the melt with the learned potential PET-MAD, and partly relaxed in r²SCAN with the channel's inner planes held. The barriers use this stack's line-up, HSE06 edges for the channel, and dielectric-dependent PBE0 edges for the vibrating glass. The channel is two mirrored halves, whose backs are capped with hydrogen and face each other across a gap.", "check_against_measurements": {"summary": "Barriers for holes were compared with 18 photoemission values from three groups, mostly of simple oxides on GaN. A change of insulator within one group's values was 0.63 eV off, against 1.03 eV for predicting no change, but among the metal oxides alone it was hardly better than predicting no change. Barriers for electrons failed the same check (1.6 eV off, no better than no change), and oxynitrides, the interface's own dipole and the other properties are unchecked.", "properties": {"barrier for holes": {"bar": "missed, with an error in a change of 0.63 eV, where 0.5 was allowed and predicting no change gives 1.03", "least_change_taken_as_resolved": "0.65 eV"}}, "failed": {"barrier for electrons": "an error in a change of 1.63 eV, against a bar of 0.50 and 1.60 for predicting no change"}}, "known_limit": "Against 12 measured cases on GaN and SiC, ten of this method's conduction edges were within about 0.8 eV, as often high as low. MgO's was about 3 eV too low, and that of an oxide of Al and Ti 1.5 eV too high. So a change in the barrier for electrons between insulators was no better than predicting none.", "caveats": ["By our own rule, a cell is partly crystallised if its cations' strongest Bragg peak is over half a perfect crystal's. Glassy ones have 0.15 to 0.4 of it, and some lie between.", "The hybrid's gaps of these glasses can miss those of real films by about 2 eV either way. Silica's is 9.9 eV against a measured 8.9 (Afanas'ev and Stesmans, 2000), and MgO's barriers on GaN are 2.3 eV for holes and 0.1 for electrons, against a measured 1.2 and 2.8 (Supardan and colleagues, 2019)."], "quench_ps": 14.1, "partly_crystallised": false, "strongest_bragg_peak_of_the_cations": 0.176, "barriers_ev": {"electrons": 2.346, "holes": 2.027}, "r2scan_gap_at_one_k_point_ev": 2.371, "largest_force_left_ev_angstrom": 0.092, "structure_from_learned_potential": {"lattice_angstrom": [[9.567, 5.524, 0.0], [-9.567, 5.524, 0.0], [0.0, 0.0, 46.4]], "sites_fractional": [["Ga", 0.9952, 0.5108, 0.6052], ["Ga", 0.166, 0.8398, 0.6044], ["Ga", 0.9996, 0.0058, 0.602], ["Ga", 0.1632, 0.3293, 0.6055], ["Ga", 0.3249, 0.6613, 0.6063], ["Ga", 0.3296, 0.1658, 0.602], ["Ga", 0.497, 0.5006, 0.6042], ["Ga", 0.6651, 0.8344, 0.6024], ["Ga", 0.4935, 0.9953, 0.6071], ["Ga", 0.6637, 0.3324, 0.6023], ["Ga", 0.8281, 0.6691, 0.6033], ["Ga", 0.8286, 0.1605, 0.6044], ["N", 0.1658, 0.6718, 0.5909], ["N", 0.3337, 0.9991, 0.5901], ["N", 0.1668, 0.1692, 0.5884], ["N", 0.3288, 0.4981, 0.5916], ["N", 0.4924, 0.8288, 0.5921], ["N", 0.4981, 0.3346, 0.5907], ["N", 0.6624, 0.6666, 0.5898], ["N", 0.8305, 0.0005, 0.5887], ["N", 0.6606, 0.1614, 0.5914], ["N", 0.8287, 0.5025, 0.5901], ["N", 0.9969, 0.8345, 0.5908], ["N", 0.9948, 0.3369, 0.5931], ["Ga", 0.1672, 0.6676, 0.549], ["Ga", 0.3338, 0.9993, 0.5486], ["Ga", 0.1669, 0.1675, 0.5477], ["Ga", 0.3325, 0.4997, 0.5493], ["Ga", 0.4981, 0.8327, 0.5495], ["Ga", 0.4997, 0.3338, 0.5485], ["Ga", 0.6662, 0.6666, 0.5482], ["Ga", 0.8331, 0.0003, 0.5477], ["Ga", 0.6653, 0.1647, 0.549], ["Ga", 0.8335, 0.5006, 0.5483], ["Ga", 0.0, 0.8335, 0.5486], ["Ga", 0.9995, 0.3338, 0.5498], ["N", 0.0, 0.5, 0.5349], ["N", 0.1667, 0.8333, 0.5349], ["N", 0.0, 0.0, 0.5349], ["N", 0.1667, 0.3333, 0.5349], ["N", 0.3333, 0.6667, 0.5349], ["N", 0.3333, 0.1667, 0.5349], ["N", 0.5, 0.5, 0.5349], ["N", 0.6667, 0.8333, 0.5349], ["N", 0.5, 0.0, 0.5349], ["N", 0.6667, 0.3333, 0.5349], ["N", 0.8333, 0.6667, 0.5349], ["N", 0.8333, 0.1667, 0.5349], ["Ga", 0.0, 0.5, 0.4927], ["Ga", 0.1667, 0.8333, 0.4927], ["Ga", 0.0, 0.0, 0.4927], ["Ga", 0.1667, 0.3333, 0.4927], ["Ga", 0.3333, 0.6667, 0.4927], ["Ga", 0.3333, 0.1667, 0.4927], ["Ga", 0.5, 0.5, 0.4927], ["Ga", 0.6667, 0.8333, 0.4927], ["Ga", 0.5, 0.0, 0.4927], ["Ga", 0.6667, 0.3333, 0.4927], ["Ga", 0.8333, 0.6667, 0.4927], ["Ga", 0.8333, 0.1667, 0.4927], ["N", 0.1667, 0.6667, 0.4789], ["N", 0.3333, 1.0, 0.4789], ["N", 0.1667, 0.1667, 0.4789], ["N", 0.3333, 0.5, 0.4789], ["N", 0.5, 0.8333, 0.4789], ["N", 0.5, 0.3333, 0.4789], ["N", 0.6667, 0.6667, 0.4789], ["N", 0.8333, 1.0, 0.4789], ["N", 0.6667, 0.1667, 0.4789], ["N", 0.8333, 0.5, 0.4789], ["N", 0.0, 0.8333, 0.4789], ["N", 1.0, 0.3333, 0.4789], ["Ga", 0.1667, 0.6667, 0.4368], ["Ga", 0.3333, 1.0, 0.4368], ["Ga", 0.1667, 0.1667, 0.4368], ["Ga", 0.3333, 0.5, 0.4368], ["Ga", 0.5, 0.8333, 0.4368], ["Ga", 0.5, 0.3333, 0.4368], ["Ga", 0.6667, 0.6667, 0.4368], ["Ga", 0.8333, 1.0, 0.4368], ["Ga", 0.6667, 0.1667, 0.4368], ["Ga", 0.8333, 0.5, 0.4368], ["Ga", 0.0, 0.8333, 0.4368], ["Ga", 1.0, 0.3333, 0.4368], ["N", 0.0, 0.5, 0.423], ["N", 0.1667, 0.8333, 0.423], ["N", 0.0, 0.0, 0.423], ["N", 0.1667, 0.3333, 0.423], ["N", 0.3333, 0.6667, 0.423], ["N", 0.3333, 0.1667, 0.423], ["N", 0.5, 0.5, 0.423], ["N", 0.6667, 0.8333, 0.423], ["N", 0.5, 0.0, 0.423], ["N", 0.6667, 0.3333, 0.423], ["N", 0.8333, 0.6667, 0.423], ["N", 0.8333, 0.1667, 0.423], ["Ga", 0.0, 0.5, 0.3808], ["Ga", 0.1667, 0.8333, 0.3808], ["Ga", 0.0, 0.0, 0.3808], ["Ga", 0.1667, 0.3333, 0.3808], ["Ga", 0.3333, 0.6667, 0.3808], ["Ga", 0.3333, 0.1667, 0.3808], ["Ga", 0.5, 0.5, 0.3808], ["Ga", 0.6667, 0.8333, 0.3808], ["Ga", 0.5, 0.0, 0.3808], ["Ga", 0.6667, 0.3333, 0.3808], ["Ga", 0.8333, 0.6667, 0.3808], ["Ga", 0.8333, 0.1667, 0.3808], ["N", 0.1667, 0.6667, 0.367], ["N", 0.3333, 1.0, 0.367], ["N", 0.1667, 0.1667, 0.367], ["N", 0.3333, 0.5, 0.367], ["N", 0.5, 0.8333, 0.367], ["N", 0.5, 0.3333, 0.367], ["N", 0.6667, 0.6667, 0.367], ["N", 0.8333, 1.0, 0.367], ["N", 0.6667, 0.1667, 0.367], ["N", 0.8333, 0.5, 0.367], ["N", 0.0, 0.8333, 0.367], ["N", 1.0, 0.3333, 0.367], ["H", 0.3333, 1.0, 0.345], ["H", 0.1667, 0.1667, 0.345], ["H", 0.3333, 0.5, 0.345], ["H", 0.5, 0.8333, 0.345], ["H", 0.6667, 0.6667, 0.345], ["H", 0.6667, 0.1667, 0.345], ["H", 0.8333, 0.5, 0.345], ["H", 0.0, 0.8333, 0.345], ["H", 1.0, 0.3333, 0.345], ["Ga", 0.997, 0.4952, 0.0014], ["Ga", 0.1661, 0.8348, 0.0003], ["Ga", 0.9997, 0.9971, 0.0002], ["Ga", 0.164, 0.3324, 0.9994], ["Ga", 0.3374, 0.6679, 0.9982], ["Ga", 0.3329, 0.1707, 0.9975], ["Ga", 0.502, 0.4997, 0.0066], ["Ga", 0.6588, 0.8273, 0.9993], ["Ga", 0.5025, 0.9988, 0.999], ["Ga", 0.6713, 0.3331, 0.0008], ["Ga", 0.8332, 0.6661, 0.0016], ["Ga", 0.8322, 0.1623, 0.0003], ["N", 0.1675, 0.6647, 0.0118], ["N", 0.3352, 0.0038, 0.0122], ["N", 0.1654, 0.167, 0.0132], ["N", 0.3331, 0.4979, 0.0134], ["N", 0.4976, 0.8322, 0.0147], ["N", 0.5028, 0.3321, 0.0137], ["N", 0.6672, 0.6659, 0.0155], ["N", 0.8292, 0.9931, 0.0127], ["N", 0.6671, 0.1648, 0.014], ["N", 0.8351, 0.5008, 0.0148], ["N", 0.9989, 0.8309, 0.0153], ["N", 0.998, 0.3312, 0.0157], ["Ga", 0.1672, 0.6665, 0.0551], ["Ga", 0.3343, 0.001, 0.0549], ["Ga", 0.1666, 0.1669, 0.0553], ["Ga", 0.3316, 0.4998, 0.0561], ["Ga", 0.4999, 0.8334, 0.0558], ["Ga", 0.5002, 0.3314, 0.0563], ["Ga", 0.6681, 0.6683, 0.057], ["Ga", 0.8327, 0.9989, 0.0553], ["Ga", 0.6669, 0.1657, 0.0558], ["Ga", 0.8339, 0.5002, 0.0564], ["Ga", 0.0001, 0.8332, 0.0564], ["Ga", 0.9995, 0.3328, 0.0565], ["N", 0.0, 0.5, 0.0698], ["N", 0.1667, 0.8333, 0.0698], ["N", 0.0, 0.0, 0.0698], ["N", 0.1667, 0.3333, 0.0698], ["N", 0.3333, 0.6667, 0.0698], ["N", 0.3333, 0.1667, 0.0698], ["N", 0.5, 0.5, 0.0698], ["N", 0.6667, 0.8333, 0.0698], ["N", 0.5, 0.0, 0.0698], ["N", 0.6667, 0.3333, 0.0698], ["N", 0.8333, 0.6667, 0.0698], ["N", 0.8333, 0.1667, 0.0698], ["Ga", 0.0, 0.5, 0.1119], ["Ga", 0.1667, 0.8333, 0.1119], ["Ga", 0.0, 0.0, 0.1119], ["Ga", 0.1667, 0.3333, 0.1119], ["Ga", 0.3333, 0.6667, 0.1119], ["Ga", 0.3333, 0.1667, 0.1119], ["Ga", 0.5, 0.5, 0.1119], ["Ga", 0.6667, 0.8333, 0.1119], ["Ga", 0.5, 0.0, 0.1119], ["Ga", 0.6667, 0.3333, 0.1119], ["Ga", 0.8333, 0.6667, 0.1119], ["Ga", 0.8333, 0.1667, 0.1119], ["N", 0.1667, 0.6667, 0.1257], ["N", 0.3333, 1.0, 0.1257], ["N", 0.1667, 0.1667, 0.1257], ["N", 0.3333, 0.5, 0.1257], ["N", 0.5, 0.8333, 0.1257], ["N", 0.5, 0.3333, 0.1257], ["N", 0.6667, 0.6667, 0.1257], ["N", 0.8333, 1.0, 0.1257], ["N", 0.6667, 0.1667, 0.1257], ["N", 0.8333, 0.5, 0.1257], ["N", 0.0, 0.8333, 0.1257], ["N", 1.0, 0.3333, 0.1257], ["Ga", 0.1667, 0.6667, 0.1679], ["Ga", 0.3333, 1.0, 0.1679], ["Ga", 0.1667, 0.1667, 0.1679], ["Ga", 0.3333, 0.5, 0.1679], ["Ga", 0.5, 0.8333, 0.1679], ["Ga", 0.5, 0.3333, 0.1679], ["Ga", 0.6667, 0.6667, 0.1679], ["Ga", 0.8333, 1.0, 0.1679], ["Ga", 0.6667, 0.1667, 0.1679], ["Ga", 0.8333, 0.5, 0.1679], ["Ga", 0.0, 0.8333, 0.1679], ["Ga", 1.0, 0.3333, 0.1679], ["N", 0.0, 0.5, 0.1817], ["N", 0.1667, 0.8333, 0.1817], ["N", 0.0, 0.0, 0.1817], ["N", 0.1667, 0.3333, 0.1817], ["N", 0.3333, 0.6667, 0.1817], ["N", 0.3333, 0.1667, 0.1817], ["N", 0.5, 0.5, 0.1817], ["N", 0.6667, 0.8333, 0.1817], ["N", 0.5, 0.0, 0.1817], ["N", 0.6667, 0.3333, 0.1817], ["N", 0.8333, 0.6667, 0.1817], ["N", 0.8333, 0.1667, 0.1817], ["Ga", 0.0, 0.5, 0.2239], ["Ga", 0.1667, 0.8333, 0.2239], ["Ga", 0.0, 0.0, 0.2239], ["Ga", 0.1667, 0.3333, 0.2239], ["Ga", 0.3333, 0.6667, 0.2239], ["Ga", 0.3333, 0.1667, 0.2239], ["Ga", 0.5, 0.5, 0.2239], ["Ga", 0.6667, 0.8333, 0.2239], ["Ga", 0.5, 0.0, 0.2239], ["Ga", 0.6667, 0.3333, 0.2239], ["Ga", 0.8333, 0.6667, 0.2239], ["Ga", 0.8333, 0.1667, 0.2239], ["N", 0.1667, 0.6667, 0.2377], ["N", 0.3333, 1.0, 0.2377], ["N", 0.1667, 0.1667, 0.2377], ["N", 0.3333, 0.5, 0.2377], ["N", 0.5, 0.8333, 0.2377], ["N", 0.5, 0.3333, 0.2377], ["N", 0.6667, 0.6667, 0.2377], ["N", 0.8333, 1.0, 0.2377], ["N", 0.6667, 0.1667, 0.2377], ["N", 0.8333, 0.5, 0.2377], ["N", 0.0, 0.8333, 0.2377], ["N", 1.0, 0.3333, 0.2377], ["H", 0.3333, 1.0, 0.2597], ["H", 0.1667, 0.1667, 0.2597], ["H", 0.3333, 0.5, 0.2597], ["H", 0.5, 0.8333, 0.2597], ["H", 0.6667, 0.6667, 0.2597], ["H", 0.6667, 0.1667, 0.2597], ["H", 0.8333, 0.5, 0.2597], ["H", 0.0, 0.8333, 0.2597], ["H", 1.0, 0.3333, 0.2597], ["B", 0.4452, 0.4722, 0.8674], ["B", 0.9353, 0.1163, 0.737], ["B", 0.8859, 0.1558, 0.7878], ["O", 0.6295, 0.7202, 0.6953], ["O", 0.7762, 0.1058, 0.6442], ["O", 0.5396, 0.4629, 0.7499], ["O", 0.648, 0.3636, 0.7803], ["O", 0.7776, 0.1728, 0.7963], ["O", 0.0378, 0.8652, 0.7748], ["O", 0.4118, 0.1792, 0.7819], ["O", 0.9475, 0.4297, 0.9602], ["O", 0.1614, 0.2957, 0.6438], ["O", 0.1475, 0.01, 0.8182], ["B", 0.4452, 0.4693, 0.7672], ["B", 0.3754, 0.3844, 0.8185], ["B", 0.7411, 0.0985, 0.869], ["B", 0.6854, 0.1516, 0.8179], ["O", 0.1693, 0.9766, 0.9063], ["O", 0.265, 0.6082, 0.6449], ["O", 0.6201, 0.7919, 0.8239], ["Ta", 0.2802, 0.635, 0.8748], ["O", 0.8225, 0.6875, 0.644], ["B", 0.3886, 0.8761, 0.7856], ["O", 0.0879, 0.859, 0.855], ["B", 0.4941, 0.6932, 0.9493], ["O", 0.8085, 0.3667, 0.918], ["O", 0.2086, 0.7417, 0.8973], ["O", 0.7319, 0.9669, 0.6857], ["B", 0.7533, 0.4819, 0.7085], ["O", 0.4322, 0.8775, 0.7576], ["O", 0.0072, 0.9635, 0.9619], ["O", 0.6814, 0.0844, 0.8428], ["O", 0.928, 0.5996, 0.8853], ["O", 0.2609, 0.0439, 0.6855], ["B", 0.9906, 0.3216, 0.9598], ["B", 0.2534, 0.03, 0.6561], ["Ta", 0.1143, 0.5392, 0.6694], ["O", 0.6985, 0.3417, 0.6415], ["O", 0.1276, 0.3694, 0.9626], ["O", 0.8537, 0.4155, 0.8437], ["O", 0.4563, 0.4628, 0.7963], ["B", 0.5355, 0.923, 0.8939], ["O", 0.4541, 0.7996, 0.8794], ["O", 0.4877, 0.6316, 0.9223], ["O", 0.2349, 0.2986, 0.8168], ["O", 0.326, 0.1451, 0.6406], ["B", 0.1333, 0.2168, 0.7973], ["O", 0.9565, 0.7843, 0.9282], ["O", 0.3869, 0.9341, 0.6969], ["O", 0.8095, 0.3939, 0.6985], ["O", 0.591, 0.8699, 0.7255], ["B", 0.5837, 0.6063, 0.9095], ["B", 0.1674, 0.5628, 0.8118], ["O", 0.0111, 0.6073, 0.6413], ["O", 0.2679, 0.1035, 0.8636], ["O", 0.3428, 0.5081, 0.8703], ["O", 0.001, 0.0449, 0.6396], ["O", 0.3422, 0.4846, 0.7541], ["O", 0.7554, 0.4858, 0.7384], ["O", 0.1383, 0.4598, 0.7036], ["O", 0.6173, 0.4421, 0.6936], ["O", 0.1614, 0.8934, 0.6444], ["B", 0.2684, 0.0961, 0.8936], ["O", 0.1099, 0.6905, 0.6901], ["O", 0.9635, 0.3659, 0.656], ["O", 0.8626, 0.8787, 0.8362], ["O", 0.452, 0.9535, 0.6462], ["O", 0.4534, 0.8483, 0.8078], ["O", 0.5274, 0.5254, 0.6435], ["B", 0.3718, 0.1796, 0.9392], ["B", 0.4784, 0.9999, 0.6739], ["Ta", 0.2296, 0.0263, 0.7722], ["O", 0.5379, 0.9788, 0.9612], ["O", 0.0284, 0.4908, 0.8077], ["B", 0.6467, 0.4386, 0.7566], ["O", 0.0055, 0.2041, 0.8034], ["Ta", 0.9647, 0.8116, 0.8118], ["O", 0.5514, 0.5188, 0.8864], ["O", 0.796, 0.6338, 0.9632], ["O", 0.2596, 0.5646, 0.7923], ["O", 0.8823, 0.1898, 0.9618], ["O", 0.0793, 0.1461, 0.6842], ["O", 0.9348, 0.6326, 0.8198], ["O", 0.1079, 0.4292, 0.7541], ["O", 0.2696, 0.9996, 0.7341], ["O", 0.598, 0.1193, 0.6816], ["O", 0.7213, 0.6677, 0.9168], ["B", 0.5468, 0.2409, 0.7915], ["O", 0.6203, 0.7613, 0.9625], ["O", 0.2836, 0.901, 0.7909], ["B", 0.2357, 0.4937, 0.7666], ["Ta", 0.9956, 0.7444, 0.67], ["O", 0.445, 0.4004, 0.8439], ["B", 0.7335, 0.9718, 0.6561], ["B", 0.084, 0.1649, 0.6547], ["O", 0.6848, 0.8521, 0.6413], ["B", 0.481, 0.016, 0.9399], ["O", 0.1365, 0.8358, 0.9614], ["B", 0.8087, 0.3753, 0.9473], ["B", 0.0103, 0.0215, 0.698], ["B", 0.1766, 0.0003, 0.8462], ["B", 0.7456, 0.7996, 0.8196], ["O", 0.9527, 0.0143, 0.7245], ["O", 0.5772, 0.175, 0.813], ["O", 0.3352, 0.2373, 0.9607], ["O", 0.4739, 0.9742, 0.9117], ["B", 0.9342, 0.5109, 0.8235], ["O", 0.1604, 0.1597, 0.7736], ["O", 0.2216, 0.6377, 0.8374], ["Ta", 0.6602, 0.5999, 0.6719], ["O", 0.4192, 0.0923, 0.9479], ["O", 0.7757, 0.7341, 0.7978], ["Ta", 0.9093, 0.4084, 0.883], ["Ta", 0.7665, 0.2717, 0.6681], ["B", 0.5493, 0.8085, 0.8018], ["B", 0.0733, 0.3748, 0.7267], ["O", 0.859, 0.2193, 0.8766], ["O", 0.3618, 0.2041, 0.91], ["B", 0.3074, 0.9896, 0.7061], ["O", 0.676, 0.9964, 0.8891], ["O", 0.9928, 0.8961, 0.6874], ["B", 0.0454, 0.8743, 0.9521], ["O", 0.8402, 0.624, 0.6946], ["O", 0.5821, 0.796, 0.7737], ["O", 0.3693, 0.6683, 0.9598], ["O", 0.972, 0.24, 0.7228], ["O", 0.6926, 0.3372, 0.9619], ["B", 0.535, 0.8458, 0.7521], ["Ta", 0.0684, 0.7808, 0.8936], ["B", 0.6523, 0.8505, 0.7025], ["O", 0.868, 0.0848, 0.7626], ["O", 0.0975, 0.4786, 0.8882], ["B", 0.8139, 0.6913, 0.9374]]}, "structure_after_r2scan": {"lattice_angstrom": [[9.567, 5.524, 0.0], [-9.567, 5.524, 0.0], [0.0, 0.0, 46.4]], "sites_fractional": [["Ga", 0.9982, 0.5113, 0.6058], ["Ga", 0.1689, 0.8409, 0.6043], ["Ga", 0.0023, 0.0072, 0.6025], ["Ga", 0.1666, 0.3302, 0.6055], ["Ga", 0.3286, 0.6631, 0.606], ["Ga", 0.3325, 0.1667, 0.6025], ["Ga", 0.5004, 0.5017, 0.6049], ["Ga", 0.6681, 0.8363, 0.6027], ["Ga", 0.4969, 0.9972, 0.6074], ["Ga", 0.6673, 0.3335, 0.6026], ["Ga", 0.8313, 0.6708, 0.6038], ["Ga", 0.8322, 0.162, 0.604], ["N", 0.1681, 0.6724, 0.5911], ["N", 0.3368, 0.0002, 0.5902], ["N", 0.1697, 0.1696, 0.5885], ["N", 0.3327, 0.4994, 0.5917], ["N", 0.4956, 0.8308, 0.5922], ["N", 0.5014, 0.3358, 0.591], ["N", 0.6655, 0.6682, 0.5902], ["N", 0.8337, 0.0016, 0.5886], ["N", 0.6637, 0.1628, 0.5914], ["N", 0.8322, 0.5044, 0.5904], ["N", 0.9996, 0.836, 0.591], ["N", 0.9984, 0.3383, 0.593], ["Ga", 0.1673, 0.6676, 0.549], ["Ga", 0.3343, 0.9997, 0.5486], ["Ga", 0.1672, 0.1674, 0.5478], ["Ga", 0.3331, 0.4998, 0.5494], ["Ga", 0.4985, 0.8331, 0.5495], ["Ga", 0.5, 0.3339, 0.5487], ["Ga", 0.6665, 0.6667, 0.5485], ["Ga", 0.8335, 0.0004, 0.5477], ["Ga", 0.6655, 0.1649, 0.5491], ["Ga", 0.8339, 0.501, 0.5485], ["Ga", 0.0001, 0.8338, 0.5487], ["Ga", 0.0001, 0.3342, 0.5498], ["N", 0.0, 0.5, 0.5349], ["N", 0.1667, 0.8333, 0.5349], ["N", 0.0, 0.0, 0.5349], ["N", 0.1667, 0.3333, 0.5349], ["N", 0.3333, 0.6667, 0.5349], ["N", 0.3333, 0.1667, 0.5349], ["N", 0.5, 0.5, 0.5349], ["N", 0.6667, 0.8333, 0.5349], ["N", 0.5, 0.0, 0.5349], ["N", 0.6667, 0.3333, 0.5349], ["N", 0.8333, 0.6667, 0.5349], ["N", 0.8333, 0.1667, 0.5349], ["Ga", 0.0, 0.5, 0.4927], ["Ga", 0.1667, 0.8333, 0.4927], ["Ga", 0.0, 0.0, 0.4927], ["Ga", 0.1667, 0.3333, 0.4927], ["Ga", 0.3333, 0.6667, 0.4927], ["Ga", 0.3333, 0.1667, 0.4927], ["Ga", 0.5, 0.5, 0.4927], ["Ga", 0.6667, 0.8333, 0.4927], ["Ga", 0.5, 0.0, 0.4927], ["Ga", 0.6667, 0.3333, 0.4927], ["Ga", 0.8333, 0.6667, 0.4927], ["Ga", 0.8333, 0.1667, 0.4927], ["N", 0.1667, 0.6667, 0.4789], ["N", 0.3333, 1.0, 0.4789], ["N", 0.1667, 0.1667, 0.4789], ["N", 0.3333, 0.5, 0.4789], ["N", 0.5, 0.8333, 0.4789], ["N", 0.5, 0.3333, 0.4789], ["N", 0.6667, 0.6667, 0.4789], ["N", 0.8333, 1.0, 0.4789], ["N", 0.6667, 0.1667, 0.4789], ["N", 0.8333, 0.5, 0.4789], ["N", 0.0, 0.8333, 0.4789], ["N", 1.0, 0.3333, 0.4789], ["Ga", 0.1667, 0.6667, 0.4368], ["Ga", 0.3333, 1.0, 0.4368], ["Ga", 0.1667, 0.1667, 0.4368], ["Ga", 0.3333, 0.5, 0.4368], ["Ga", 0.5, 0.8333, 0.4368], ["Ga", 0.5, 0.3333, 0.4368], ["Ga", 0.6667, 0.6667, 0.4368], ["Ga", 0.8333, 1.0, 0.4368], ["Ga", 0.6667, 0.1667, 0.4368], ["Ga", 0.8333, 0.5, 0.4368], ["Ga", 0.0, 0.8333, 0.4368], ["Ga", 1.0, 0.3333, 0.4368], ["N", 0.0, 0.5, 0.423], ["N", 0.1667, 0.8333, 0.423], ["N", 0.0, 0.0, 0.423], ["N", 0.1667, 0.3333, 0.423], ["N", 0.3333, 0.6667, 0.423], ["N", 0.3333, 0.1667, 0.423], ["N", 0.5, 0.5, 0.423], ["N", 0.6667, 0.8333, 0.423], ["N", 0.5, 0.0, 0.423], ["N", 0.6667, 0.3333, 0.423], ["N", 0.8333, 0.6667, 0.423], ["N", 0.8333, 0.1667, 0.423], ["Ga", 0.0, 0.5, 0.3808], ["Ga", 0.1667, 0.8333, 0.3808], ["Ga", 0.0, 0.0, 0.3808], ["Ga", 0.1667, 0.3333, 0.3808], ["Ga", 0.3333, 0.6667, 0.3808], ["Ga", 0.3333, 0.1667, 0.3808], ["Ga", 0.5, 0.5, 0.3808], ["Ga", 0.6667, 0.8333, 0.3808], ["Ga", 0.5, 0.0, 0.3808], ["Ga", 0.6667, 0.3333, 0.3808], ["Ga", 0.8333, 0.6667, 0.3808], ["Ga", 0.8333, 0.1667, 0.3808], ["N", 0.1667, 0.6667, 0.367], ["N", 0.3333, 1.0, 0.367], ["N", 0.1667, 0.1667, 0.367], ["N", 0.3333, 0.5, 0.367], ["N", 0.5, 0.8333, 0.367], ["N", 0.5, 0.3333, 0.367], ["N", 0.6667, 0.6667, 0.367], ["N", 0.8333, 1.0, 0.367], ["N", 0.6667, 0.1667, 0.367], ["N", 0.8333, 0.5, 0.367], ["N", 0.0, 0.8333, 0.367], ["N", 1.0, 0.3333, 0.367], ["H", 0.3333, 1.0, 0.345], ["H", 0.1667, 0.1667, 0.345], ["H", 0.3333, 0.5, 0.345], ["H", 0.5, 0.8333, 0.345], ["H", 0.6667, 0.6667, 0.345], ["H", 0.6667, 0.1667, 0.345], ["H", 0.8333, 0.5, 0.345], ["H", 0.0, 0.8333, 0.345], ["H", 1.0, 0.3333, 0.345], ["Ga", 0.9974, 0.4956, 0.0015], ["Ga", 0.1666, 0.8354, 0.0001], ["Ga", 0.0004, 0.997, 0.0001], ["Ga", 0.1647, 0.3324, 0.9992], ["Ga", 0.3379, 0.6681, 0.9981], ["Ga", 0.3339, 0.172, 0.998], ["Ga", 0.5021, 0.4992, 0.006], ["Ga", 0.6591, 0.827, 0.9994], ["Ga", 0.5019, 0.9987, 0.9993], ["Ga", 0.6721, 0.3331, 0.0004], ["Ga", 0.8331, 0.6655, 0.0016], ["Ga", 0.8325, 0.1624, 0.0002], ["N", 0.1682, 0.6655, 0.0117], ["N", 0.3352, 0.0043, 0.0124], ["N", 0.1655, 0.1669, 0.0133], ["N", 0.3333, 0.4979, 0.0134], ["N", 0.4981, 0.8324, 0.0147], ["N", 0.5045, 0.3328, 0.0138], ["N", 0.6674, 0.6657, 0.0154], ["N", 0.8299, 0.9934, 0.0125], ["N", 0.6676, 0.1649, 0.0139], ["N", 0.8354, 0.5006, 0.0148], ["N", 0.9991, 0.8307, 0.0152], ["N", 0.9987, 0.3315, 0.0156], ["Ga", 0.1672, 0.6667, 0.0551], ["Ga", 0.3341, 0.001, 0.055], ["Ga", 0.1664, 0.1669, 0.0554], ["Ga", 0.3316, 0.4997, 0.056], ["Ga", 0.4998, 0.8334, 0.0558], ["Ga", 0.5005, 0.3317, 0.0563], ["Ga", 0.668, 0.6681, 0.057], ["Ga", 0.8328, 0.999, 0.0552], ["Ga", 0.6669, 0.1659, 0.0557], ["Ga", 0.8338, 0.5001, 0.0563], ["Ga", 0.0, 0.8332, 0.0563], ["Ga", 0.9996, 0.3328, 0.0565], ["N", 0.0, 0.5, 0.0698], ["N", 0.1667, 0.8333, 0.0698], ["N", 0.0, 0.0, 0.0698], ["N", 0.1667, 0.3333, 0.0698], ["N", 0.3333, 0.6667, 0.0698], ["N", 0.3333, 0.1667, 0.0698], ["N", 0.5, 0.5, 0.0698], ["N", 0.6667, 0.8333, 0.0698], ["N", 0.5, 0.0, 0.0698], ["N", 0.6667, 0.3333, 0.0698], ["N", 0.8333, 0.6667, 0.0698], ["N", 0.8333, 0.1667, 0.0698], ["Ga", 0.0, 0.5, 0.1119], ["Ga", 0.1667, 0.8333, 0.1119], ["Ga", 0.0, 0.0, 0.1119], ["Ga", 0.1667, 0.3333, 0.1119], ["Ga", 0.3333, 0.6667, 0.1119], ["Ga", 0.3333, 0.1667, 0.1119], ["Ga", 0.5, 0.5, 0.1119], ["Ga", 0.6667, 0.8333, 0.1119], ["Ga", 0.5, 0.0, 0.1119], ["Ga", 0.6667, 0.3333, 0.1119], ["Ga", 0.8333, 0.6667, 0.1119], ["Ga", 0.8333, 0.1667, 0.1119], ["N", 0.1667, 0.6667, 0.1257], ["N", 0.3333, 1.0, 0.1257], ["N", 0.1667, 0.1667, 0.1257], ["N", 0.3333, 0.5, 0.1257], ["N", 0.5, 0.8333, 0.1257], ["N", 0.5, 0.3333, 0.1257], ["N", 0.6667, 0.6667, 0.1257], ["N", 0.8333, 1.0, 0.1257], ["N", 0.6667, 0.1667, 0.1257], ["N", 0.8333, 0.5, 0.1257], ["N", 0.0, 0.8333, 0.1257], ["N", 1.0, 0.3333, 0.1257], ["Ga", 0.1667, 0.6667, 0.1679], ["Ga", 0.3333, 1.0, 0.1679], ["Ga", 0.1667, 0.1667, 0.1679], ["Ga", 0.3333, 0.5, 0.1679], ["Ga", 0.5, 0.8333, 0.1679], ["Ga", 0.5, 0.3333, 0.1679], ["Ga", 0.6667, 0.6667, 0.1679], ["Ga", 0.8333, 1.0, 0.1679], ["Ga", 0.6667, 0.1667, 0.1679], ["Ga", 0.8333, 0.5, 0.1679], ["Ga", 0.0, 0.8333, 0.1679], ["Ga", 1.0, 0.3333, 0.1679], ["N", 0.0, 0.5, 0.1817], ["N", 0.1667, 0.8333, 0.1817], ["N", 0.0, 0.0, 0.1817], ["N", 0.1667, 0.3333, 0.1817], ["N", 0.3333, 0.6667, 0.1817], ["N", 0.3333, 0.1667, 0.1817], ["N", 0.5, 0.5, 0.1817], ["N", 0.6667, 0.8333, 0.1817], ["N", 0.5, 0.0, 0.1817], ["N", 0.6667, 0.3333, 0.1817], ["N", 0.8333, 0.6667, 0.1817], ["N", 0.8333, 0.1667, 0.1817], ["Ga", 0.0, 0.5, 0.2239], ["Ga", 0.1667, 0.8333, 0.2239], ["Ga", 0.0, 0.0, 0.2239], ["Ga", 0.1667, 0.3333, 0.2239], ["Ga", 0.3333, 0.6667, 0.2239], ["Ga", 0.3333, 0.1667, 0.2239], ["Ga", 0.5, 0.5, 0.2239], ["Ga", 0.6667, 0.8333, 0.2239], ["Ga", 0.5, 0.0, 0.2239], ["Ga", 0.6667, 0.3333, 0.2239], ["Ga", 0.8333, 0.6667, 0.2239], ["Ga", 0.8333, 0.1667, 0.2239], ["N", 0.1667, 0.6667, 0.2377], ["N", 0.3333, 1.0, 0.2377], ["N", 0.1667, 0.1667, 0.2377], ["N", 0.3333, 0.5, 0.2377], ["N", 0.5, 0.8333, 0.2377], ["N", 0.5, 0.3333, 0.2377], ["N", 0.6667, 0.6667, 0.2377], ["N", 0.8333, 1.0, 0.2377], ["N", 0.6667, 0.1667, 0.2377], ["N", 0.8333, 0.5, 0.2377], ["N", 0.0, 0.8333, 0.2377], ["N", 1.0, 0.3333, 0.2377], ["H", 0.3333, 1.0, 0.2597], ["H", 0.1667, 0.1667, 0.2597], ["H", 0.3333, 0.5, 0.2597], ["H", 0.5, 0.8333, 0.2597], ["H", 0.6667, 0.6667, 0.2597], ["H", 0.6667, 0.1667, 0.2597], ["H", 0.8333, 0.5, 0.2597], ["H", 0.0, 0.8333, 0.2597], ["H", 1.0, 0.3333, 0.2597], ["B", 0.4554, 0.4755, 0.8671], ["B", 0.9575, 0.13, 0.7378], ["B", 0.8966, 0.1555, 0.7892], ["O", 0.6469, 0.7281, 0.6953], ["O", 0.7899, 0.111, 0.644], ["O", 0.5841, 0.5027, 0.752], ["O", 0.6709, 0.3822, 0.7824], ["O", 0.7825, 0.1527, 0.8008], ["O", 0.0648, 0.8714, 0.7753], ["O", 0.4346, 0.1966, 0.7818], ["O", 0.9509, 0.4332, 0.9605], ["O", 0.174, 0.2976, 0.6435], ["O", 0.1738, 0.0221, 0.8183], ["B", 0.4838, 0.5044, 0.7682], ["B", 0.3937, 0.3989, 0.8177], ["B", 0.7497, 0.111, 0.8732], ["B", 0.6943, 0.1547, 0.8211], ["O", 0.1781, 0.985, 0.9064], ["O", 0.2771, 0.6155, 0.6449], ["O", 0.6581, 0.821, 0.8259], ["Ta", 0.2952, 0.645, 0.8752], ["O", 0.8303, 0.6877, 0.6447], ["B", 0.4246, 0.8996, 0.7866], ["O", 0.1169, 0.8687, 0.8548], ["B", 0.4943, 0.6901, 0.9494], ["O", 0.8195, 0.3861, 0.9176], ["O", 0.2201, 0.748, 0.8987], ["O", 0.7588, 0.9757, 0.6855], ["B", 0.7701, 0.4861, 0.7087], ["O", 0.4725, 0.9049, 0.7588], ["O", 0.0096, 0.9654, 0.9617], ["O", 0.6833, 0.1021, 0.8481], ["O", 0.9433, 0.6112, 0.8836], ["O", 0.2725, 0.0389, 0.6855], ["B", 0.9897, 0.3213, 0.9596], ["B", 0.2632, 0.0295, 0.6561], ["Ta", 0.1275, 0.5461, 0.6696], ["O", 0.7103, 0.3426, 0.6415], ["O", 0.1255, 0.3642, 0.9623], ["O", 0.8764, 0.4198, 0.8429], ["O", 0.4819, 0.4848, 0.7972], ["B", 0.5424, 0.9346, 0.8959], ["O", 0.4667, 0.8102, 0.8815], ["O", 0.4887, 0.6263, 0.9226], ["O", 0.2536, 0.3175, 0.8143], ["O", 0.3328, 0.1465, 0.6411], ["B", 0.1492, 0.226, 0.7965], ["O", 0.9623, 0.7881, 0.9276], ["O", 0.4085, 0.9417, 0.6982], ["O", 0.8316, 0.4051, 0.6972], ["O", 0.6247, 0.885, 0.7266], ["B", 0.5871, 0.6035, 0.91], ["B", 0.1954, 0.5825, 0.8119], ["O", 0.018, 0.6076, 0.6424], ["O", 0.2833, 0.1158, 0.8644], ["O", 0.3606, 0.5222, 0.8687], ["O", 0.0056, 0.0482, 0.6401], ["O", 0.3861, 0.5252, 0.7544], ["O", 0.7761, 0.4821, 0.7387], ["O", 0.1607, 0.4747, 0.7038], ["O", 0.6319, 0.4443, 0.6948], ["O", 0.1677, 0.8954, 0.6441], ["B", 0.2776, 0.1062, 0.8943], ["O", 0.1231, 0.6988, 0.6902], ["O", 0.9806, 0.3698, 0.6558], ["O", 0.8972, 0.8916, 0.8382], ["O", 0.4622, 0.9621, 0.6468], ["O", 0.4889, 0.8732, 0.8092], ["O", 0.5372, 0.5247, 0.644], ["B", 0.3744, 0.1898, 0.9403], ["B", 0.4952, 0.0066, 0.6745], ["Ta", 0.2536, 0.0382, 0.7727], ["O", 0.5311, 0.9774, 0.9613], ["O", 0.0569, 0.4993, 0.808], ["B", 0.6757, 0.4566, 0.7581], ["O", 0.0198, 0.2063, 0.8038], ["Ta", 0.9924, 0.819, 0.8123], ["O", 0.5549, 0.5126, 0.8875], ["O", 0.8044, 0.6379, 0.963], ["O", 0.2916, 0.5951, 0.7921], ["O", 0.878, 0.1916, 0.9615], ["O", 0.0966, 0.1507, 0.6843], ["O", 0.9629, 0.6402, 0.8196], ["O", 0.1455, 0.4462, 0.7546], ["O", 0.2909, 0.0089, 0.7346], ["O", 0.6174, 0.1244, 0.6819], ["O", 0.7252, 0.6702, 0.917], ["B", 0.5684, 0.257, 0.7924], ["O", 0.6203, 0.7605, 0.9627], ["O", 0.3157, 0.9194, 0.7914], ["B", 0.2731, 0.5228, 0.7667], ["Ta", 0.0055, 0.7492, 0.6709], ["O", 0.4548, 0.4033, 0.8437], ["B", 0.7506, 0.9782, 0.6559], ["B", 0.0951, 0.1678, 0.6549], ["O", 0.6919, 0.8572, 0.6414], ["B", 0.4793, 0.0229, 0.9404], ["O", 0.1408, 0.8404, 0.9612], ["B", 0.8142, 0.3842, 0.9469], ["B", 0.0253, 0.0282, 0.6988], ["B", 0.1994, 0.0111, 0.8465], ["B", 0.7795, 0.8193, 0.8218], ["O", 0.9713, 0.0249, 0.7255], ["O", 0.596, 0.189, 0.8137], ["O", 0.3375, 0.2468, 0.9619], ["O", 0.4758, 0.9876, 0.9119], ["B", 0.9603, 0.5173, 0.8234], ["O", 0.1751, 0.1642, 0.7735], ["O", 0.2428, 0.6574, 0.8377], ["Ta", 0.6691, 0.5997, 0.6726], ["O", 0.4213, 0.1018, 0.9493], ["O", 0.8033, 0.7491, 0.7996], ["Ta", 0.924, 0.4193, 0.883], ["Ta", 0.7836, 0.2769, 0.6679], ["B", 0.5878, 0.8368, 0.8035], ["B", 0.1047, 0.3909, 0.7275], ["O", 0.873, 0.2281, 0.8799], ["O", 0.3657, 0.2147, 0.9112], ["B", 0.3252, 0.9936, 0.7067], ["O", 0.6843, 0.0082, 0.8932], ["O", 0.0039, 0.9016, 0.6883], ["B", 0.0485, 0.877, 0.9518], ["O", 0.8519, 0.6309, 0.6958], ["O", 0.6227, 0.8248, 0.7756], ["O", 0.3692, 0.6654, 0.9597], ["O", 0.0045, 0.2559, 0.724], ["O", 0.6966, 0.3411, 0.9614], ["B", 0.5735, 0.8703, 0.7534], ["Ta", 0.0831, 0.7898, 0.8938], ["B", 0.6776, 0.8607, 0.7029], ["O", 0.881, 0.1007, 0.7623], ["O", 0.112, 0.4879, 0.8881], ["B", 0.8207, 0.694, 0.937]]}, "definitions": "The barrier for holes is the channel's valence edge less the insulator's, and that for electrons is the insulator's conduction edge less the channel's. By our own rule, the glass's valence edge passes over one filled level for every 20 anions, which in oxides usually puts it 0.2 to 0.7 eV under the highest, and with nitrogen can put it further. Its conduction edge passes over up to as many empty levels that are spread over fewer than ten atoms.", "run_times": ["r²SCAN and HSE06 on the channel's crystal (4 atoms): 11 s on 16 vCPUs (Intel Xeon).", "melt, quench and vibrations of the glass with PET-MAD, 6 runs (119 atoms): 3,123 to 4,122 s each on 4 vCPUs (AMD EPYC).", "r²SCAN relaxation of the glass in the DFT code, 6 runs (119 atoms): 272 to 992 s each on 16 vCPUs (AMD EPYC, Intel Xeon).", "levels of the glass in the DFT code, once with HSE06 and twice with dielectric-dependent PBE0, 6 runs (119 atoms): 239 to 774 s each on 16 vCPUs (AMD EPYC, Intel Xeon).", "melt and quench of the insulator on the channel with PET-MAD, 10 runs (301 atoms): 1,010 to 2,274 s each on 16 vCPUs (AMD EPYC, Intel Xeon).", "r²SCAN relaxation of the stack in the DFT code, 10 runs (391 atoms): 358 to 926 s each on 16 vCPUs (AMD EPYC, Intel Xeon)."]}